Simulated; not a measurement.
{"step": "NH2* → NH* + H*", "covered_by": "NH*, 6 in the cell, or 5.8 a nm²", "face": "Ir(111)", "about": "Part of a network of reactions for the thermal atomic layer deposition of Ir on itself. The slab was cut from the crystal at rev-vdW-DF2's lattice (a = 3.859 Å), and is 11.1 Å thick, with its lowest 67% of atoms held. In rev-vdW-DF2's tests of this slab with Cl, CO and an adatom, a finer k-mesh than the energies' moved an energy of adsorption by up to 0.02 eV (1.0%), a wider cell (where the site was the same) by 0.05 eV (2.3%), and more held layers by 0.06 eV (2.9%), where the percentages are of those energies' mean size.", "method": "Plane-wave PAW DFT in our DFT code. rev-vdW-DF2 made the structures and vibrations, from starts that learned potentials proposed, and r²SCAN+rVV10, optB88-vdW and RPBE are single points on those structures. optB88-vdW is close kin to rev-vdW-DF2, so their agreement shows little. RPBE has no dispersion, so it binds large fragments too weakly, to the slab and to each other. A star marks what is adsorbed. Energies are electronic, with no zero-point energy unless they say so. PET-MAD ran with D3 dispersion. The slab is Ir96, with its lowest 64 atoms held, in a cell of 1.03 nm² by 27.5 Å, with a dipole correction. Its k-mesh is 2×2 shifted for structures and 3×3 shifted for energies, which are extrapolated from a Gaussian smearing of 0.2 eV. Each energy had a search for lower electronic states. rev-vdW-DF2's also tested for a magnet, and the other methods have spin only where it found one. In a bond or a structure the slab's atoms are marked (s) and the layer's (l), and z is from the slab's highest atom under the layer alone. Atoms count as bonded within 1.22 times the sum of their covalent radii plus 0.1 Å, and hollows of different stacking aren't told apart. Wavenumbers are with the slab held still, so by the reduced mass the stretch of a bond to one of its atoms is too low, by up to about half where that atom is much the lighter. The layer is held still too, so the stretch of a heavy atom's bond to one of its light atoms can be several times too low. The layer's copies are spectators, and whatever the equation names is added to them. Every structure has that same count, which stay whole on the slab but are arranged anew, and its energy is taken against the layer alone, as its own search arranged it, which needn't be the lowest way. What is added can squeeze the spectators into the rest of a small cell, which can cost more than on a wide face at this coverage. Only a metal atom that is added, bare or in a complex, may bond to spectators, and not if one of its ligands is their like. Any other bond to one counts as another species, and so as another step. Whether such a layer would form, or last at a process's temperature, isn't tested here. Each reactant and product is at its lowest found, in a cell of its own with the whole layer.", "the_layer_alone_in_rev-vdW-DF2": {"copies_by_their_bonds": {"N to 3 Ir": 6}}, "search": "The learned potential PET-MAD began 18 scans and 40 guesses with the bonds half made, tried tops in 112 further arrangements of the spectators, and refined the lowest. DFT tried 3 of its lowest paths, and a lower one may exist. Moves between sites, of the spectators too, are taken to be faster than the step.", "known_errors": ["Against 15 barriers of small molecules on Ru, Rh, Ir and NiAl, derived from measurements (three are those of functionals that match molecular beams, one of them RPBE), the mean absolute error was 0.41 eV (46% of the mean size) in rev-vdW-DF2, 0.50 (55%) in r²SCAN+rVV10, 0.35 (39%) in optB88-vdW and 0.16 (18%) in RPBE. On average rev-vdW-DF2 put the 7 from the gas 0.56 eV (77%) too low, the 5 splittings on the surface 0.29 eV (31%) too low and the 3 recombinations 0.28 eV (22%) too high. In rev-vdW-DF2, 29 differences between them of over 0.2 eV (0.87 on average) were 58% off, and 86% had the right sign. So rev-vdW-DF2 missed our pass mark (0.2 eV and 25%, with differences under 50% off and 85% right in sign). RPBE met it. Trends between faces are barely tested. No measured case had a halogen, a precursor or a large ligand, or was on Mo or a silicide.", "That check is of clean faces. Among spectators only two values were checked, water's binding among O on Ru and CO's barrier to burning among O on Rh (with 0.44 of a layer, against the measured 0.5), and the mean absolute error was 0.18 eV (20% of the mean size) in rev-vdW-DF2, 0.33 (37%) in r²SCAN+rVV10, 0.18 (21%) in optB88-vdW and 0.27 (30%) in RPBE. These are too few for a pass.", "A lower arrangement may exist. A fragment that is no step's reactant has seldom had such a start.", "Of 161 random states and tops on covered faces, a search twice as long from another seed found one lower by over 0.1 eV for 29 (18%), by 1.12 eV at most, and only a higher one for 25. It found one for 1 of the 2 that had none.", "In 14 random cases with no spin in the narrower cells, VASP's r²SCAN+rVV10 gave the saddles' heights over their two ends within 0.008 eV of this program's on average (1.0% of their mean size), and 0.04 eV at worst."], "outcome": "The top is a saddle that was converged on DFT's forces, with a negative curvature along its mode. DFT relaxations from its two sides gave the structures before and after it. Those could stop at 0.05 eV/Å, so either may be a shelf and no true minimum.", "top_above_the_reactants_eV": {"covered": {"rev-vdW-DF2": 1.23, "r²SCAN+rVV10": 1.3, "optB88-vdW": 1.26, "RPBE": 1.35, "range": "0.12 eV, 9% of their mean size (0.07 eV without RPBE)"}, "clean": {"rev-vdW-DF2": 1.04, "r²SCAN+rVV10": 1.05, "optB88-vdW": 1.1, "RPBE": 1.13}}, "top_above_the_products_eV": {"covered": {"rev-vdW-DF2": 1.24, "r²SCAN+rVV10": 1.37, "optB88-vdW": 1.22, "RPBE": 1.22, "range": "0.15 eV, 12% of their mean size (0.15 eV without RPBE)"}, "clean": {"rev-vdW-DF2": 1.26, "r²SCAN+rVV10": 1.3, "optB88-vdW": 1.29, "RPBE": 1.28}}, "reaction_energy_eV": {"covered": {"rev-vdW-DF2": -0.01, "r²SCAN+rVV10": -0.08, "optB88-vdW": 0.03, "RPBE": 0.13, "range": "0.21 eV, of values near zero (0.11 eV without RPBE)", "signs": "differ, but only by RPBE's"}, "clean": {"rev-vdW-DF2": -0.21, "r²SCAN+rVV10": -0.25, "optB88-vdW": -0.19, "RPBE": -0.15}}, "rise_of_the_top_from_the_clean_face_eV": {"rev-vdW-DF2": 0.86, "r²SCAN+rVV10": 0.92, "optB88-vdW": 0.84, "RPBE": 0.9, "range": "0.08 eV, 9% of their mean size (0.08 eV without RPBE)", "signs": "agree"}, "rates": {"about": "By transition-state theory, at kT/h over the highest in free energy of the top and the two sides, with no tunnelling, diffusion or count of equivalent paths. Where two fragments meet, a constant is per site, and is to be multiplied by both coverages. The adsorbate's atoms vibrate harmonically on a rigid slab, with imaginary modes and those under 50 cm⁻¹ raised to that, which understates the entropy of what is loosely bound. They leave out the layer's own vibrations and the entropy of its arrangements.", "°C": [200, 300, 400], "forward": {"rev-vdW-DF2_zero_point_change_to_the_top_eV": -0.22, "rev-vdW-DF2_prefactor_over_the_top_at_300_°C_per_s": "9.3e+12", "log10_rate_constant_per_s": {"rev-vdW-DF2": [2.1, 4.1, 5.5], "r²SCAN+rVV10": [1.4, 3.5, 5.0], "optB88-vdW": [1.8, 3.8, 5.3], "RPBE": [0.9, 3.1, 4.6], "range": [1.2, 1.0, 0.9], "range_without_RPBE": [0.7, 0.6, 0.5]}}, "backward": {"rev-vdW-DF2_zero_point_change_to_the_top_eV": -0.08, "rev-vdW-DF2_prefactor_over_the_top_at_300_°C_per_s": "1.0e+13", "log10_rate_constant_per_s": {"rev-vdW-DF2": [0.7, 2.9, 4.4], "r²SCAN+rVV10": [-0.8, 1.7, 3.4], "optB88-vdW": [0.8, 3.0, 4.5], "RPBE": [0.9, 3.0, 4.6], "range": [1.7, 1.3, 1.2], "range_without_RPBE": [1.6, 1.3, 1.1]}}}, "in_rev-vdW-DF2": {"apart": {"NH2*": "N to 2 Ir", "H*": "H to 1 Ir", "NH*": "N to 3 Ir"}, "along_the_path": {"before": {"eV_against_the_top_on_the_structures_mesh": -1.25, "parting_N1–H2_Å": 1.02, "bonded": "N to 2 Ir"}, "top": {"eV_against_the_top_on_the_structures_mesh": 0.0, "parting_N1–H2_Å": 1.53, "bonded": "N to 2 Ir; H to 1 Ir"}, "after": {"eV_against_the_top_on_the_structures_mesh": -1.23, "parting_N1–H2_Å": 3.15, "bonded": "N to 3 Ir; H to 1 Ir"}}, "at_the_top": {"bonds_to_the_slab_Å": {"N1–Ir(s)": [2.03, 2.07], "H2–Ir(s)": [1.73]}, "own_bonds_Å": {"N1–H3": 1.04}, "bader_charge_e": -0.42, "bader_charges_e": {"N1": -0.88, "H2": 0.13, "H3": 0.33}, "work_function_eV": {"the_layer_alone": 3.56, "with_it": 3.44}, "wavenumbers_cm-1": "1192i 299 376 522 707 713 791 1332 3196", "to_the_nearest_spectators_Å": ["H3–N(l) 2.97", "N1–N(l) 2.98", "H2–N(l) 3.52"], "structure_Å": "N1 0.00 0.00 1.46; H2 0.05 1.52 1.37; H3 0.02 -0.74 2.18; Ir(s) 1.43 -0.11 -0.04; Ir(s) -1.21 -0.13 -0.17; Ir(s) 0.13 2.24 -0.20; N(l) -1.22 -3.23 1.14; N(l) 2.80 -0.99 1.14; N(l) -2.55 3.88 1.11"}}, "run_times": ["a search for a fragment's layers with the learned potential PET-MAD (136 atoms): 1,955 s on 16 vCPUs (AMD EPYC).", "anneals by molecular dynamics, and relaxations with a learned potential, and not DFT (108 atoms): 122 s on one shared H100.", "relaxations with a learned potential, and not DFT (108 atoms): 1 s on one shared H100.", "rev-vdW-DF2 relaxation of a slab in our DFT code, 4 runs (108 atoms): 86 to 89 s each on 16 vCPUs (AMD EPYC).", "rev-vdW-DF2 single point on a slab in our DFT code, with a search for lower electronic states, 3 runs (108 to 111 atoms): 45 to 674 s each on 16 vCPUs (AMD EPYC, Intel Xeon).", "a search for a fragment's poses with the learned potential PET-MAD (99 atoms): 102 s on 16 vCPUs (AMD EPYC).", "a search for a step's saddles with the learned potential PET-MAD, 2 runs (99 to 111 atoms): 829 to 1,679 s each on 16 vCPUs (AMD EPYC, Intel Xeon).", "a search for a fragment's poses among spectators with the learned potential PET-MAD (111 atoms): 363 s on 16 vCPUs (Intel Xeon).", "rev-vdW-DF2 search for a saddle and its ends in our DFT code, with the learned potential PET-MAD choosing the steps (111 atoms): 1,345 s on 16 vCPUs (AMD EPYC).", "r²SCAN+rVV10 single point on a slab in our DFT code, with a search for lower electronic states, 2 runs (108 to 111 atoms): 196 to 273 s each on 16 vCPUs (AMD EPYC).", "optB88-vdW single point on a slab in our DFT code, with a search for lower electronic states, 2 runs (108 to 111 atoms): 63 to 104 s each on 16 vCPUs (AMD EPYC).", "RPBE single point on a slab in our DFT code, with a search for lower electronic states, 2 runs (108 to 111 atoms): 55 to 66 s each on 16 vCPUs (AMD EPYC).", "rev-vdW-DF2 force constants of an adsorbate by finite differences in our DFT code (111 atoms): 478 s on 16 vCPUs (AMD EPYC)."]}